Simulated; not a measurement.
{"series": "AlN with 4 Zn on cation sites and 4 X on cation sites, in a cell of 48 formula units, stress-free", "what_changes": "the element X", "about": "These values are gathered from the members' own records, and the series may have further members that aren't given here. A pair of members is compared in the methods that have both. The methods disagree on it if two put it in opposite orders, each by more than any stated margin, and it's otherwise too close to tell if one is within that margin. Signs are counted likewise. A percentage is null where the mean size is within the margin. Agreement between methods doesn't show that they're right.", "quantities": [{"quantity": "the rock salt phase's energy over the wurtzite phase's, in meV per formula unit", "methods_and_checks": ["DFT, from structures that the learned potential PET-MAD proposed. Each semilocal functional has its own relaxations, and any other method is a single point on those of r²SCAN+rVV10. Rock salt's cations are always quasi-random. The nearest checks against measurements follow, for r²SCAN+rVV10. The dopant's share past which rock salt is lower than wurtzite, against where it first appears in films: 33% off on 4 values (mark 25%). This missed our marks. It's 49% against 35 to 40% in AlScN, 37% against 58% in ZnMgO, and 19% against 30% in AlCrN."], "members": [{"member": "Ti", "r²SCAN+rVV10": 268.6, "r²SCAN": 312.5, "PBEsol": 186.5, "LDA": 171.0, "HSE06": 268.0}, {"member": "Zr", "r²SCAN+rVV10": 295.9, "r²SCAN": 339.1, "PBEsol": 208.5, "LDA": 197.9, "HSE06": 290.3}, {"member": "Hf", "r²SCAN+rVV10": 285.4, "r²SCAN": 329.4, "PBEsol": 202.5, "LDA": 191.6, "HSE06": 283.2}, {"member": "Si", "r²SCAN+rVV10": 380.6, "r²SCAN": 423.1, "PBEsol": 286.3, "LDA": 275.4, "HSE06": 371.9}, {"member": "Ge", "r²SCAN+rVV10": 395.3, "r²SCAN": 438.9, "PBEsol": 308.8, "LDA": 299.7, "HSE06": 394.6}, {"member": "Sn", "r²SCAN+rVV10": 381.9, "r²SCAN": 425.5, "PBEsol": 304.2, "LDA": 296.7, "HSE06": 383.9}], "agreement": {"margin": 2.0, "all methods": {"on_each_member's_sign": {"agree": 6, "disagree": 0}, "on_each_pair's_order": {"agree": 14, "disagree": 0, "too_close_to_tell": 1}}, "r²SCAN against r²SCAN+rVV10": {"on_each_member's_sign": {"agree": 6, "disagree": 0}, "on_each_pair's_order": {"agree": 14, "disagree": 0, "too_close_to_tell": 1}, "mean_difference": 43.5, "mean_absolute_difference_as_percent_of_the_mean_size": 13.0, "mean_absolute_difference_in_changes_between_members_as_percent_of_their_mean_size": 1.0}, "PBEsol against r²SCAN+rVV10": {"on_each_member's_sign": {"agree": 6, "disagree": 0}, "on_each_pair's_order": {"agree": 14, "disagree": 0, "too_close_to_tell": 1}, "mean_difference": -85.1, "mean_absolute_difference_as_percent_of_the_mean_size": 25.4, "mean_absolute_difference_in_changes_between_members_as_percent_of_their_mean_size": 10.2}, "LDA against r²SCAN+rVV10": {"on_each_member's_sign": {"agree": 6, "disagree": 0}, "on_each_pair's_order": {"agree": 14, "disagree": 0, "too_close_to_tell": 1}, "mean_difference": -95.9, "mean_absolute_difference_as_percent_of_the_mean_size": 28.7, "mean_absolute_difference_in_changes_between_members_as_percent_of_their_mean_size": 11.4}, "HSE06 against r²SCAN+rVV10": {"on_each_member's_sign": {"agree": 6, "disagree": 0}, "on_each_pair's_order": {"agree": 14, "disagree": 0, "too_close_to_tell": 1}, "mean_difference": -2.63, "mean_absolute_difference_as_percent_of_the_mean_size": 1.0, "mean_absolute_difference_in_changes_between_members_as_percent_of_their_mean_size": 6.9}}}, {"quantity": "the wurtzite phase's gap, in eV", "methods_and_checks": ["DFT, from structures that the learned potential PET-MAD proposed. Each semilocal functional has its own relaxations, and any other method is a single point on those of r²SCAN+rVV10. The gap counts a defect's level. The nearest checks against measurements follow. The HSE06 gap, against AlScN, AlBN, AlYN and ZnMgO films: 12% off on 13 values (mark 10%); the changes are 39% off; 7 of 8 go the right way. This missed our marks."], "members": [{"member": "Ti", "r²SCAN+rVV10": 2.02, "r²SCAN": 2.02, "PBEsol": 1.76, "LDA": 1.74, "HSE06": 2.98}, {"member": "Zr", "r²SCAN+rVV10": 2.7, "r²SCAN": 2.72, "PBEsol": 2.34, "LDA": 2.32, "HSE06": 3.53}, {"member": "Hf", "r²SCAN+rVV10": 2.91, "r²SCAN": 2.94, "PBEsol": 2.51, "LDA": 2.49, "HSE06": 3.74}, {"member": "Si", "r²SCAN+rVV10": 3.85, "r²SCAN": 3.86, "PBEsol": 3.2, "LDA": 3.44, "HSE06": 4.69}, {"member": "Ge", "r²SCAN+rVV10": 3.26, "r²SCAN": 3.26, "PBEsol": 2.68, "LDA": 2.89, "HSE06": 4.18}, {"member": "Sn", "r²SCAN+rVV10": 2.62, "r²SCAN": 2.63, "PBEsol": 2.12, "LDA": 2.26, "HSE06": 3.51}], "agreement": {"margin": 0.03, "all methods": {"on_each_member's_sign": {"agree": 6, "disagree": 0}, "on_each_pair's_order": {"agree": 14, "disagree": 0, "too_close_to_tell": 1}}, "r²SCAN against r²SCAN+rVV10": {"on_each_member's_sign": {"agree": 6, "disagree": 0}, "on_each_pair's_order": {"agree": 15, "disagree": 0}, "mean_difference": 0.0117, "mean_absolute_difference_as_percent_of_the_mean_size": 0.4, "mean_absolute_difference_in_changes_between_members_as_percent_of_their_mean_size": 1.9}, "PBEsol against r²SCAN+rVV10": {"on_each_member's_sign": {"agree": 6, "disagree": 0}, "on_each_pair's_order": {"agree": 15, "disagree": 0}, "mean_difference": -0.458, "mean_absolute_difference_as_percent_of_the_mean_size": 15.8, "mean_absolute_difference_in_changes_between_members_as_percent_of_their_mean_size": 24.0}, "LDA against r²SCAN+rVV10": {"on_each_member's_sign": {"agree": 6, "disagree": 0}, "on_each_pair's_order": {"agree": 15, "disagree": 0}, "mean_difference": -0.37, "mean_absolute_difference_as_percent_of_the_mean_size": 12.8, "mean_absolute_difference_in_changes_between_members_as_percent_of_their_mean_size": 7.6}, "HSE06 against r²SCAN+rVV10": {"on_each_member's_sign": {"agree": 6, "disagree": 0}, "on_each_pair's_order": {"agree": 14, "disagree": 0, "too_close_to_tell": 1}, "mean_difference": 0.878, "mean_absolute_difference_as_percent_of_the_mean_size": 30.4, "mean_absolute_difference_in_changes_between_members_as_percent_of_their_mean_size": 8.6}}}, {"quantity": "the barrier to uniform reversal by the layered hexagonal structure, in meV per formula unit", "methods_and_checks": ["DFT, from structures that the learned potential PET-MAD proposed. Each semilocal functional has its own relaxations, and any other method is a single point on those of r²SCAN+rVV10. A barrier is its top over the starting state, so it leaves out the larger climb from any lower structure on the way. Barriers have no measured values. The nearest checks against measurements follow, for r²SCAN+rVV10. The steepest slope of a uniform reversal's energy against its polarisation, in stress-free cells, against alloy films' coercive fields: 4.0 times as large on 9 values (mark 50%). This missed our marks. In clamped AlScN it's 6 times. Films switch by nuclei and moving walls. That slope's relative changes, against those of coercive fields: the changes are 39% off; 12 of 14 go the right way. This met our marks."], "members": [{"member": "Ti", "r²SCAN+rVV10": 177.9, "r²SCAN": 187.5, "PBEsol": 147.1, "LDA": 144.3, "HSE06": 176.7}, {"member": "Zr", "r²SCAN+rVV10": 189.9, "r²SCAN": 199.5, "PBEsol": 155.4, "LDA": 155.0, "HSE06": 185.4}, {"member": "Hf", "r²SCAN+rVV10": 186.2, "r²SCAN": 196.1, "PBEsol": 154.7, "LDA": 153.4, "HSE06": 183.7}, {"member": "Si", "r²SCAN+rVV10": 258.6, "r²SCAN": 268.1, "PBEsol": 222.3, "LDA": 222.2, "HSE06": 254.9}, {"member": "Ge", "r²SCAN+rVV10": 269.4, "r²SCAN": 279.3, "PBEsol": 235.5, "LDA": 236.4, "HSE06": 267.3}, {"member": "Sn", "r²SCAN+rVV10": 259.9, "r²SCAN": 269.2, "PBEsol": 230.3, "LDA": 232.0, "HSE06": 258.3}], "agreement": {"margin": 2.0, "all methods": {"on_each_member's_sign": {"agree": 6, "disagree": 0}, "on_each_pair's_order": {"agree": 13, "disagree": 0, "too_close_to_tell": 2}}, "r²SCAN against r²SCAN+rVV10": {"on_each_member's_sign": {"agree": 6, "disagree": 0}, "on_each_pair's_order": {"agree": 14, "disagree": 0, "too_close_to_tell": 1}, "mean_difference": 9.63, "mean_absolute_difference_as_percent_of_the_mean_size": 4.3, "mean_absolute_difference_in_changes_between_members_as_percent_of_their_mean_size": 0.6}, "PBEsol against r²SCAN+rVV10": {"on_each_member's_sign": {"agree": 6, "disagree": 0}, "on_each_pair's_order": {"agree": 13, "disagree": 0, "too_close_to_tell": 2}, "mean_difference": -32.8, "mean_absolute_difference_as_percent_of_the_mean_size": 14.7, "mean_absolute_difference_in_changes_between_members_as_percent_of_their_mean_size": 6.3}, "LDA against r²SCAN+rVV10": {"on_each_member's_sign": {"agree": 6, "disagree": 0}, "on_each_pair's_order": {"agree": 13, "disagree": 0, "too_close_to_tell": 2}, "mean_difference": -33.1, "mean_absolute_difference_as_percent_of_the_mean_size": 14.8, "mean_absolute_difference_in_changes_between_members_as_percent_of_their_mean_size": 6.6}, "HSE06 against r²SCAN+rVV10": {"on_each_member's_sign": {"agree": 6, "disagree": 0}, "on_each_pair's_order": {"agree": 13, "disagree": 0, "too_close_to_tell": 2}, "mean_difference": -2.6, "mean_absolute_difference_as_percent_of_the_mean_size": 1.2, "mean_absolute_difference_in_changes_between_members_as_percent_of_their_mean_size": 3.1}}}, {"quantity": "the barrier on the lowest free path found, in meV per formula unit", "methods_and_checks": ["DFT, from structures that the learned potential PET-MAD proposed. Each semilocal functional has its own relaxations, and any other method is a single point on those of r²SCAN+rVV10. A barrier is its top over the starting state, so it leaves out the larger climb from any lower structure on the way. On a free path the rows of atoms needn't reverse in step, so its barrier depends on the cell's size. The main method is r²SCAN+rVV10. The other methods have only the saddle that is highest in the main one. Barriers have no measured values. The nearest checks against measurements follow, for r²SCAN+rVV10. The steepest slope of a uniform reversal's energy against its polarisation, in stress-free cells, against alloy films' coercive fields: 4.0 times as large on 9 values (mark 50%). This missed our marks. In clamped AlScN it's 6 times. Films switch by nuclei and moving walls. That slope's relative changes, against those of coercive fields: the changes are 39% off; 12 of 14 go the right way. This met our marks."], "members": [{"member": "Ti", "r²SCAN+rVV10": 81.0, "r²SCAN": 77.5, "PBEsol": 78.3, "LDA": 81.6, "HSE06": 77.1}, {"member": "Zr", "r²SCAN+rVV10": 85.4, "r²SCAN": 82.8, "PBEsol": 82.0, "LDA": 84.6, "HSE06": 82.4}, {"member": "Hf", "r²SCAN+rVV10": 83.5, "r²SCAN": 80.4, "PBEsol": 80.7, "LDA": 83.7, "HSE06": 79.6}, {"member": "Si", "r²SCAN+rVV10": 90.2, "r²SCAN": 86.5, "PBEsol": 86.8, "LDA": 90.5, "HSE06": 86.6}, {"member": "Ge", "r²SCAN+rVV10": 94.0, "r²SCAN": 90.5, "PBEsol": 90.2, "LDA": 94.0, "HSE06": 89.7}, {"member": "Sn", "r²SCAN+rVV10": 93.4, "r²SCAN": 89.5, "PBEsol": 90.5, "LDA": 94.4, "HSE06": 89.6}], "agreement": {"margin": 2.0, "all methods": {"on_each_member's_sign": {"agree": 6, "disagree": 0}, "on_each_pair's_order": {"agree": 13, "disagree": 0, "too_close_to_tell": 2}}, "r²SCAN against r²SCAN+rVV10": {"on_each_member's_sign": {"agree": 6, "disagree": 0}, "on_each_pair's_order": {"agree": 13, "disagree": 0, "too_close_to_tell": 2}, "mean_difference": -3.38, "mean_absolute_difference_as_percent_of_the_mean_size": 3.8, "mean_absolute_difference_in_changes_between_members_as_percent_of_their_mean_size": 8.3}, "PBEsol against r²SCAN+rVV10": {"on_each_member's_sign": {"agree": 6, "disagree": 0}, "on_each_pair's_order": {"agree": 13, "disagree": 0, "too_close_to_tell": 2}, "mean_difference": -3.17, "mean_absolute_difference_as_percent_of_the_mean_size": 3.6, "mean_absolute_difference_in_changes_between_members_as_percent_of_their_mean_size": 7.8}, "LDA against r²SCAN+rVV10": {"on_each_member's_sign": {"agree": 6, "disagree": 0}, "on_each_pair's_order": {"agree": 13, "disagree": 0, "too_close_to_tell": 2}, "mean_difference": 0.217, "mean_absolute_difference_as_percent_of_the_mean_size": 0.5, "mean_absolute_difference_in_changes_between_members_as_percent_of_their_mean_size": 11.0}, "HSE06 against r²SCAN+rVV10": {"on_each_member's_sign": {"agree": 6, "disagree": 0}, "on_each_pair's_order": {"agree": 13, "disagree": 0, "too_close_to_tell": 2}, "mean_difference": -3.75, "mean_absolute_difference_as_percent_of_the_mean_size": 4.3, "mean_absolute_difference_in_changes_between_members_as_percent_of_their_mean_size": 7.5}}}, {"quantity": "the polarisation that reverses by the layered hexagonal structure, in μC/cm²", "methods_and_checks": ["DFT, from structures that the learned potential PET-MAD proposed. Each semilocal functional has its own relaxations, and any other method is a single point on those of r²SCAN+rVV10. The nearest checks against measurements follow, for r²SCAN+rVV10. The polarisation, against the remanent one of AlScN, AlBN, AlYN, AlGdN, GaScN and ZnMgO films: 7% off on 15 values (mark 10%); the changes are 37% off; 6 of 6 go the right way. This met our marks."], "members": [{"member": "Ti", "r²SCAN+rVV10": 130.5, "r²SCAN": 130.4, "PBEsol": 129.5, "LDA": 131.4}, {"member": "Zr", "r²SCAN+rVV10": 125.0, "r²SCAN": 124.9, "PBEsol": 123.8, "LDA": 125.6}, {"member": "Hf", "r²SCAN+rVV10": 125.5, "r²SCAN": 125.4, "PBEsol": 124.4, "LDA": 126.3}, {"member": "Si", "r²SCAN+rVV10": 136.5, "r²SCAN": 136.2, "PBEsol": 135.5, "LDA": 137.7}, {"member": "Ge", "r²SCAN+rVV10": 135.5, "r²SCAN": 135.1, "PBEsol": 134.5, "LDA": 136.8}, {"member": "Sn", "r²SCAN+rVV10": 131.5, "r²SCAN": 131.1, "PBEsol": 130.7, "LDA": 132.9}], "agreement": {"margin": 0.3, "all methods": {"on_each_member's_sign": {"agree": 6, "disagree": 0}, "on_each_pair's_order": {"agree": 15, "disagree": 0}}, "r²SCAN against r²SCAN+rVV10": {"on_each_member's_sign": {"agree": 6, "disagree": 0}, "on_each_pair's_order": {"agree": 15, "disagree": 0}, "mean_difference": -0.233, "mean_absolute_difference_as_percent_of_the_mean_size": 0.2, "mean_absolute_difference_in_changes_between_members_as_percent_of_their_mean_size": 2.9}, "PBEsol against r²SCAN+rVV10": {"on_each_member's_sign": {"agree": 6, "disagree": 0}, "on_each_pair's_order": {"agree": 15, "disagree": 0}, "mean_difference": -1.02, "mean_absolute_difference_as_percent_of_the_mean_size": 0.8, "mean_absolute_difference_in_changes_between_members_as_percent_of_their_mean_size": 2.6}, "LDA against r²SCAN+rVV10": {"on_each_member's_sign": {"agree": 6, "disagree": 0}, "on_each_pair's_order": {"agree": 15, "disagree": 0}, "mean_difference": 1.03, "mean_absolute_difference_as_percent_of_the_mean_size": 0.8, "mean_absolute_difference_in_changes_between_members_as_percent_of_their_mean_size": 6.6}}}]}